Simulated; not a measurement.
{"formula": "GeSi2S6", "space_group": "C2/c", "property": "band gap under pressure", "method": {"name": "r²SCAN, from cells of slightly less and more volume with the shape and atoms relaxed, at 0 K", "program": "dft", "known_error": "In our tests of r²SCAN on nine mostly stiff crystals without moments, the gap's dE/d ln V was on average 1.0 eV from the measured one and its dE/dP 7 meV per GPa, though a soft crystal's error per GPa can be many times that."}, "notes": ["The remaining notes are on the crystal's structure and ground state.", "The gap in r²SCAN is typically 20 to 30% too narrow, by our tests."], "structure": {"cell": {"a": 12.438, "b": 12.749, "c": 5.824, "beta": 116.71}, "sites": [["Ge", "4e", 0, 0.2118, 0.25], ["Si", "8f", 0.2203, 0.4191, 0.3531], ["S", "8f", 0.0993, 0.1031, 0.5835], ["S", "8f", 0.1194, 0.2913, 0.1137], ["S", "8f", 0.1698, 0.4324, 0.6561]], "relaxed_in": "r²SCAN", "starting_structure": "a calculated one from the Alexandria database"}, "values": {"gap_slope_with_pressure_meV_per_GPa": 41.0, "gap_slope_with_log_volume_eV": -1.13, "least_direct_gap_slope_with_log_volume_eV": -1.13, "hydrostatic_bulk_modulus_GPa": 27.6}, "ground_state": {"method": "r²SCAN", "program": "dft", "energy_above_hull_meV_per_atom": 64, "band_gap_eV": 2.06, "magnetic_order": "none"}, "notes_on_the_results": {"notes": ["With 2% less and more volume (steps of 0.02 in ln V), and the shape and atoms relaxed, the pressure changes by +0.58 and −0.53 GPa, which is a bulk modulus of 27.6 GPa. Each 1% of volume changes a by 0.26%, b by 0.36% and c by 0.43%, and the angles too.", "The r²SCAN gap changes by +22 meV when squeezed and by −23 meV when stretched, so dE/d ln V is −1.13 eV and dE/dP is 41.0 meV per GPa.", "The gap stays direct, so the least direct gap has nearly the same slope."]}, "run_times": {"this_property": ["r²SCAN relaxation in a fixed cell, 9 runs (18 atoms, 90 k-points): from 10 s (2 steps) to 34 s (6 steps) on 16 vCPUs (AMD EPYC), summing to 2.9 min.", "r²SCAN single point with band energies, 3 runs (18 atoms, 24 k-points, bands at 51 k-points): 8 to 14 s each on 16 vCPUs (AMD EPYC), summing to 31 s.", "Together these used 54 vCPU-minutes."]}}